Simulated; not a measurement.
{"formula": "Hg4BeSe5", "space_group": "I-4", "property": "point defect", "of": {"defect": "Br on Se's site", "site": ["Se", "2c", 0, 0.5, 0.25]}, "method": {"name": "HSE06 supercell at one k-point, with the atoms held where r²SCAN+rVV10 left them after a search in PBEsol, and corrected for its size", "program": "VASP 6.6.1, with our DFT code for the band gap and the permittivities, and pydefect 0.10.1 for the correction"}, "notes": ["A shallow level's depth isn't the hybrid's own, since the model takes its mass and permittivity from the study in r²SCAN.", "The remaining notes are on the crystal's structure and ground state.", "With spin–orbit coupling a gap in r²SCAN+rVV10 is usually too narrow, so it needn't be nearer the real one than the gap without."], "caution": "Some of these results are doubtful; see the notes after them.", "structure": {"cell": {"a": 9.336, "c": 5.957}, "sites": [["Hg", "8g", 0.1011, 0.2874, 0.4983], ["Be", "2a", 0, 0, 0], ["Se", "2c", 0, 0.5, 0.25], ["Se", "8g", 0.0843, 0.8201, 0.789]], "relaxed_in": "r²SCAN+rVV10", "starting_structure": "a calculated one, made by putting other elements into a structure from the Materials Project or the Crystallography Open Database and relaxing it with the learned potential PET-OMat"}, "values": {"host_band_gap_eV": 0.62, "stable_charges": [1, 0], "transition_levels": [{"charges": "+1/0", "above_valence_band_eV": 0.62, "below_conduction_band_eV": 0.0, "kind": "shallow donor"}]}, "ground_state": {"method": "r²SCAN+rVV10", "program": "our DFT code", "energy_above_hull_meV_per_atom": 35, "magnetic_order": "none"}, "notes_on_the_results": {"notes": ["Charges from +1 to −1 were calculated, in a supercell of 50 atoms whose images lie 11.1 Å apart. There, at one mean-value k-point, away from Γ, VASP relaxed twelve defect structures with PBEsol, and then, with r²SCAN+rVV10, the best at each charge that the defect held. A relaxation stops, often at its first step in the second functional, once it is predicted to gain under 4 meV more in the first or 8 meV in the second, and that gain is counted. One that runs out of steps may have up to 50 meV left. The size correction (after Kumagai and Oba) uses a static permittivity of 18.8 to 20.0 by axis, from our DFT code's perturbation theory with r²SCAN. That functional gives this crystal a direct gap of only 0.16 eV, so the permittivity is a rough one, from a coarse k-mesh that avoids the points of high symmetry. Of two sites it is on the one that is lowest at a charge of +1, by 0.03 eV in PBEsol. Its other charges were started only there, and on another site its levels may differ.", "VASP then ran HSE06 on two of the defect's structures and on the perfect cell, with the atoms held. Those are the states that were stable in r²SCAN or might become so, and the hybrid hasn't tested any other charge. The valence-band top is the perfect cell's highest level, moved by r²SCAN's step from its k-point to the true top, and the gap of 0.6 eV is HSE06's by our DFT code. Spin–orbit coupling is left out, and may narrow that gap by up to a few tenths of an eV.", "As the Fermi level rises through the gap, the defect's charge goes from +1 to 0. (+1/0) is shallow: no deeper state of its electron was found, and a hydrogen-like model with a calculated band mass of 0.061 free-electron masses binds it by under 0.01 eV. No negative state was found to be stable in the gap.", "Counting from the valence-band top, the study from r²SCAN+rVV10's energies, in the same gap, has (+1/0) shallow, under 0.01 eV from the conduction-band bottom by a hydrogen-like model.", "At a charge of +1, it has 4 Hg at 2.90 to 2.94 Å, where Se had 4 Hg at 2.65 Å.", "In HSE06 some of the charge is in a band at a charge of 0, so that state is left out.", "At a charge of −1 the extra electrons spread widely from each of the search's usual starting structures that settled in PBEsol, whose conduction band lies too low. So four distorted starting structures were relaxed again at a k-point where that band lies 0.52 eV higher. The lowest structure that kept those electrons localised was relaxed in r²SCAN+rVV10 at the usual k-point, and kept them there too.", "These further numbers aren't settled. A state at a charge of 0 isn't counted, since some of the charge is in a band. If it is counted, then by HSE06's own states, at +1 and 0, (+1/0) lies 1.05 eV inside the conduction band. The energy of so spread an electron depends on the cell. At its one k-point, the perfect crystal's lowest empty level lies 1.27 eV above the conduction-band bottom, and the electron gains up to 0.10 eV by exchange with itself.", "With so narrow a gap in r²SCAN the bands are far from parabolic, so the band mass is rough, and so is a shallow level's depth. Only the nearest neighbours are listed, so longer bonds may be left out.", "The remaining notes are on the crystal's structure and ground state.", "In r²SCAN+rVV10, a gap as narrow as this crystal's is often half the real one, or less."], "on_the_method": {"known_error": "Twenty donors' levels were 0.13 eV from measured ones on average, but the eight deeper than 0.1 eV were 0.3 off and the worst 1.2."}}, "run_times": {"this_property": ["Our DFT code, r²SCAN single point, 2 runs (10 atoms): 8 s (32 k-points) and 15 s (160 k-points) on 4 vCPUs (AMD EPYC).", "Our DFT code, r²SCAN single point with band energies (10 atoms, 96 k-points, bands at 91 k-points): 10 s on 16 vCPUs (AMD EPYC).", "Our DFT code, r²SCAN single point with band energies, 2 runs (10 atoms, 96 k-points, bands at 3 k-points): 10 s each on 4 vCPUs (AMD EPYC).", "Our DFT code, HSE06 single point (10 atoms, 81 k-points): 86 s on 16 vCPUs (Intel Xeon).", "Our DFT code, HSE06 single point with band energies (10 atoms, 81 k-points, bands at 3 k-points): 81 s on 16 vCPUs (AMD EPYC).", "Our DFT code, r²SCAN single point with band energies (10 atoms, 81 k-points, bands at 4 k-points): 15 s on 4 vCPUs (Intel Xeon 6975P-C).", "Our DFT code, r²SCAN DFPT permittivity and Born charges with their ground state (10 atoms, 45 k-points): 12 min on 4 vCPUs (Intel Xeon 6975P-C).", "Our DFT code, r²SCAN DFPT Γ-point phonons with their ground state (10 atoms, 45 k-points): 93 min on 4 vCPUs (AMD EPYC).", "pydefect, finite-size charge corrections, 13 runs: 2 to 3 s each on 4 vCPUs, summing to 28 s.", "Its runs, timed or not, include those on the perfect crystal, and the semilocal search for the defect's structures."]}}